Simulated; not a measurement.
{"property": "adsorption energy", "adsorbate": "GeH4", "adsorbate_name": "germane", "adsorbate_formula": "H4Ge", "surface": "bare Ir(111)", "series": ["Adsorption of the hydrides of Ge, As, Se and Br on bare Ir(111), changing the element", "Adsorption of the compounds MH4 on bare Ir(111), changing the central atom M", "Adsorption of GeH4 on the close-packed faces of bare metals, changing the metal"], "definition": "The energy of the slab with one adsorbate, less those of the relaxed clean slab and the free adsorbate, so that a negative one means binding. It has no zero-point, thermal or spin–orbit term.", "method": "Plane-wave PAW DFT, with a dipole correction and Gaussian smearing of 0.2 eV, extrapolated to none. r²SCAN+rVV10 relaxed the slabs at a cutoff of 570 eV with a shifted 2×2 mesh, and their energies are single points with a shifted 3×3 mesh. rev-vdW-DF2, vdW-DF2 and RPBE each relaxed the lowest structure and its references again, with no search of its own (so a looser form may be lower in it) and with the slab scaled to its own lattice, at 510 eV (570 for vdW-DF2). The free adsorbate is in a box, at Γ with 0.01 eV of smearing. The DFT code's cutoffs are the middle of a smooth edge, and its single points have its search for lower electronic states. The slab's runs have no spin.", "slab": "The slab was cut from the bulk crystal, with 4 atomic layers. The lowest 2 are held at the bulk's places. Its cell has 64 Ir, and one adsorbate on one side, which is 0.98 per nm².", "search": "The learned potential PET-MAD with D3 and another learned potential proposed poses from 208 starts and 48 further moves. DFT took a few steps in 8 trials, and went on to relax 5. The search was for the whole molecule, and didn't look for its reactions, whose products may lie much lower. Starts were put in contact, so a barrier may lie between the gas and a structure here.", "known_errors": "Against 21 measured energies of atoms, CH₃, CO and NO on late transition metals, most at a higher coverage than ours, r²SCAN+rVV10 failed our check. It missed them by 0.55 eV on average (23% of their mean), always binding too strongly, and changes between like cases by 0.14 eV (38%). The other methods' errors in the energies were 20% in rev-vdW-DF2, 8% in vdW-DF2 and 8% in RPBE. For CO and NO alone r²SCAN+rVV10's error was 51%, and it put CO on another site on 4 of 5 metals where it is measured on top. None of those adsorbates had Ge. Against the RPA on its own structures, on Cu, Ru, Mo and TiN, r²SCAN+rVV10 bound molecules more strongly by 0.42 eV on average (44%, in 38 cases), and atoms and radicals by 0.45 eV (12%, in 17). rev-vdW-DF2 did so by 21% and 13%. In 70 random cases, two searches that were at least as thorough as this one differed by over 0.05 eV in five (by up to 1.2 eV, or about 50%), and in a sixth only one of them found a minimum with the molecule whole. So a lower structure is missed in a few per cent or more. In 25 cases, 1.3 to 2 times the area moved the energy by 0.02 eV on average (1%), and 0.19 at most. On ten metallic faces two more held layers moved CO's and O's energies by 0.06 eV on average (2%), and by 0.13 at most. ", "outcome": "No start stayed whole when DFT relaxed it, even one that began with no bond to the surface, so there is no value for the whole adsorbate. The rest is for the lowest product of those starts or of the same at other sites, which needn't be the lowest that there is.", "in_r²SCAN+rVV10": {"geometry": {"about": "A bond here is a distance within 0.4 Å of the sum of two covalent radii, or 0.3 Å with H.", "binding": "It is split into GeH (bonded to the surface's Ir) and 3 × H (bonded to the surface's Ir). Within the adsorbate 3 Ge–H bonds opened.", "bonds_to_the_surface": {"adsorbate Ge (which had bonds to 4 H) to surface Ir": {"ang": [2.38, 2.38, 2.43], "bond_index_ICOBI": [0.63, 0.63, 0.51]}, "adsorbate H (which had bonds to 1 Ge) to surface Ir": {"ang": [1.59, 1.79, 1.79, 1.93, 1.94, 1.95, 1.95], "bond_index_ICOBI": [0.53, 0.28, 0.28, 0.19, 0.19, 0.18, 0.18]}}, "height_of_its_lowest_Ge_over_the_outermost_Ir_ang": 1.86, "its_most_changed_bonds_free_and_adsorbed_ang": {"Ge–H": [[1.519, 1.522]]}, "largest_move_in_the_slab_but_for_H_ang": {"Ir": 0.22}, "shortest_distance_to_its_periodic_images_ang": 5.46}, "rVV10's_term_within_the_whole_eV": -0.38, "bader_charges_e": {"net_on_the_adsorbate's_atoms": 0.29, "at_its_closest_bonds_before_and_after": {"adsorbate Ge (which had bonds to 4 H)": [1.32, 0.87], "adsorbate H (which had bonds to 1 Ge)": [-0.33, -0.07], "surface Ir": [-0.07, -0.18]}}, "dipole_of_the_free_adsorbate_debye": 0.0, "work_function_clean_and_covered_eV": [5.63, 4.96], "d_band_centre_of_the_clean_site_from_the_fermi_level_eV": {"Ir": -2.32}, "structure": {"about": "In Å, from the slab's nearest atom, with z along the outward normal.", "cell_ang": [[10.844, 0.0, 0.0], [-5.422, 9.391, 0.0], [0.0, 0.0, 24.0]], "adsorbate": ["Ge -1.52 0.88 1.69", "H -4.12 -0.72 0.89", "H -1.44 0.83 3.21", "H -1.43 3.94 0.89", "H 0.52 -0.29 1.48"], "nearest_atoms_of_the_slab": ["Ir 0.00 0.00 0.00", "Ir -2.83 0.02 -0.10", "Ir -1.44 2.44 -0.10", "Ir -0.05 4.77 -0.18", "Ir -4.16 -2.34 -0.18", "Ir -5.55 0.06 -0.18", "Ir -2.83 4.78 -0.18", "Ir 2.66 0.05 -0.20", "Ir 1.29 -2.33 -0.20", "Ir 1.31 2.41 -0.20", "Ir -1.43 -2.34 -0.20", "Ir -4.20 2.43 -0.20", "Ir -1.45 7.10 -0.20", "Ir -0.09 3.16 -2.36", "Ir -2.78 -1.50 -2.36", "Ir -4.13 0.83 -2.36", "Ir -2.78 3.17 -2.36", "Ir -1.44 5.52 -2.37", "Ir -5.50 -1.52 -2.37"]}}, "as_the_other_functionals_relaxed_it": {"rev-vdW-DF2": {"lattice_longer_by_percent": 0.6, "bond_from_its_Ge_to_Ir_ang": 2.4}, "vdW-DF2": {"lattice_longer_by_percent": 4.0, "bond_from_its_Ge_to_Ir_ang": 2.45}, "RPBE": {"lattice_longer_by_percent": 1.4, "bond_from_its_Ge_to_Ir_ang": 2.42}}, "orbital_levels_from_the_vacuum_eV": {"about": "An empty level within 1.2 eV of the vacuum is left out.", "r²SCAN+rVV10": {"free_adsorbate": {"highest_filled": -8.66}}}, "runs_below": "They are those on the slab with its adsorbate, and any that ran out of memory. The references' had like inputs, and are left out with their warnings. The first steps were stopped after six on purpose, which the DFT code can call a failure.", "run_times": ["relaxations with a learned potential, and not DFT (69 atoms): 17 s on one shared H100.", "search for poses with the learned potential PET-MAD-S 1.6.0 and D3 (69 atoms): 565 s on 16 vCPUs (Intel Xeon).", "r²SCAN+rVV10 first steps from several poses in the DFT code, 2 runs (69 atoms): 456 to 2,914 s each on 8 vCPUs (AMD EPYC, Intel Xeon).", "r²SCAN+rVV10 relaxation, 4 runs (69 atoms): 128 to 341 s each on 8 vCPUs (AMD EPYC, Intel Xeon).", "r²SCAN+rVV10 single point, 2 runs (69 atoms): 570 to 1,372 s each on 8 vCPUs (Intel Xeon).", "rev-vdW-DF2 relaxation (69 atoms): 257 s on 8 vCPUs (Intel Xeon).", "rev-vdW-DF2 single point (69 atoms): 98 s on 8 vCPUs (AMD EPYC).", "vdW-DF2 relaxation (69 atoms): 407 s on 8 vCPUs (Intel Xeon).", "vdW-DF2 single point (69 atoms): 204 s on 8 vCPUs (Intel Xeon).", "RPBE relaxation (69 atoms): 148 s on 8 vCPUs (Intel Xeon).", "RPBE single point (69 atoms): 79 s on 8 vCPUs (AMD EPYC)."]}